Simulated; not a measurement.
{"film": "amorphous In–Sn–Zn oxide (In:Sn:Zn = 3:1:2)", "defect": "a proton", "series": "Protons in whole cells of amorphous oxides, from film to film", "method": "Plane-wave PAW DFT in our DFT code, at the one k-point (¼, ¼, ¼) and at the film's own fixed lattice. r²SCAN found the structures, with the middle of a smooth cutoff at 330 eV in the searches and then at 540 eV. HSE06, DD-PBE0 and HISS are single points at those structures, at 510 eV. DD-PBE0 has 1/ε∞ = 0.251 of exact exchange, by the film's calculated ε∞, and HISS is a double range-separated hybrid. An even number of electrons was relaxed without spin, and then tested for a lower magnetic state in r²SCAN, but not in the hybrids. \"HSE06, relaxed\" has each structure converged again in HSE06. The search alone was at the k-point (½, ½, ½). A site is named by the metals about its O in the perfect film. The proton was relaxed from three starts on every O, and from more on the lower ones, with no anneal of the film. The hydride was relaxed in holes throughout the cell, and again about the lowest. A minimum or a hop wasn't kept if its atoms that move over 0.5 Å are 20 or more, and form a chain across the cell, and so join their own images. A glass can relax for good when it's disturbed. So at low or limiting minima the defect was undone and the film relaxed, and any gain of over 0.05 eV was added back there, and at each minimum that is nearer to that film than to the first. That test can miss a gain, so a low site may still owe some of its depth to one. It can also find a gain that a form hadn't taken, which puts that form too high. At −1, H was also searched throughout the cell as a hydroxyl beside two electrons that metals trap, mostly by drawing two metals together as the O between them made way, or by making room for a lone pair on any Sn, Sb or Ge. That search was at (¼, ¼, ¼), and passed over any form whose undoing left the glass itself lower. Each such form has its own correction for images. It had no hops, so how fast it arises is unknown. The table's energies are r²SCAN single points at 540 eV on the search's structures. An O's lowest minimum may also be one that the search for hops came upon, and the low sites were searched hardest. The cell's lowest were relaxed again at 540 eV. A formation energy has the Fermi level at the same method's conduction edge, with the atoms at rest, counts O from ½O₂ and H from ½H₂, and has Kumagai and Oba's correction for a charge's images, as the mean over the cell's converged structures at that charge. The level is the Fermi level at which the lowest forms that were found at the two charges tie, wherever they lie in the cell. It's counted from that edge, so one in the gap is negative. Lengths, charges and harmonic wavenumbers are r²SCAN's. A metal counts as bonded to O and to H within 2.65 and 2.45 Å for In, 2.6 and 2.35 Å for Sn and 2.5 and 2.25 Å for Zn. A bond to O is broken or made if it passes that by 0.15 Å on both sides.", "film's_making": "The film is modelled by 6 cubic and periodic cells of 145 atoms, with no surface and no hydrogen of their own. They're fully oxidised (In at +3, Sn at +4, Zn at +2), so no cation dopes them, and they have no carriers. A learned potential cooled each from a melt, at 30 K/ps from 1,900 to 700 K, at no pressure. Its cations began mixed at random, and cells so small can't show whether they would separate. r²SCAN relaxed the cells to zero pressure, though a cube keeps a shear stress, mostly of 1 to 2 GPa, and aged them: it put a vacancy (neutral, and +2) or a proton at each O, or a hydride beside each metal atom, relaxed, undid that and relaxed again, and kept forms that were over 0.04 eV lower with no O–O or metal–metal bond. A wider search can still find lower ones. A sputtered or ALD film isn't made so, and its structure may differ.", "known_errors": "The following tests are of the same methods in amorphous In–Ga–Zn oxides, and not in this film. In six cells of different compositions, r²SCAN's search for the proton went on with more starts at every O and about 70% more hops, which lowered the lowest site in one, by 0.06 eV. An anneal by a learned potential, of 32 ps at up to 900 K, then led to a deeper site in two, by 0.12 and 0.18 eV (9 and 15% of the long-range barrier), or in all six, by up to 0.5, if changes that span the cell count. None of those cells was of lowered density. Some of a site's depth in a hybrid may be a gain of the film's that r²SCAN lacks. The remaining tests were of defects at single sites in such films. Forms in five compositions were relaxed again in cells eight times as large, in r²SCAN at the lower cutoff and with no new search. Some bare vacancies then gave their electrons to the band, and fell by 0.4 to 1.5 eV (30% of r²SCAN's gap or more), so the small cell can hold forms that a film wouldn't. They were all three neutral ones whose filled level lay within 0.3 eV of the conduction edge, three of 13 from there to 0.7, and seven of nine at +1 within 0.6, but none of 13 deeper forms. With electrons kept at the defect, 39 levels moved by 0.05 eV (root mean square; 4% of that gap), and 81 formation energies by 0.06, but 20 others, in which more than five atoms move over 0.5 Å, by 0.18 (15%). At the same structures, 16 r²SCAN levels differed in VASP by 0.04 eV, and 40 formation energies by 0.07 (root mean squares; 3 and 5% of the gap). From each method's conduction edge, 29 levels lay on average 0.57 eV higher in r²SCAN than in the RPA with G₀W₀'s edge, and 0.40 higher in HSE06 (19 and 14% of G₀W₀'s gap). DD-PBE0's and HISS's differed from the RPA's by 2 and 5% of it (root mean squares), though their gaps are 17% wider. Those tests were made before the hydroxyl was searched at −1. With about twice the starts its energy stayed within 0.05 eV at 17 of 24 sites, fell at six, by up to 0.3 eV (about 25% of r²SCAN's gap), and rose at one, by 0.4. A site then also starts from the whole cell's other minima, which lowered about one in eight, by a median of 0.3 eV and up to 1.2. Others may be missed by as much. In cells eight times as large, 20 forms with two electrons trapped beside one H were relaxed again too. Five of the nine whose filled level lay over r²SCAN's conduction edge or within 0.3 eV of it gave them to the band, but none of 11 deeper ones. With their electrons kept, their levels moved by 0.05 eV (root mean square; 3% of r²SCAN's gap). With the hydroxyl, 13 r²SCAN levels differed in VASP by 0.02 eV (2% of the gap), and 11 lay on average 0.57 eV over the RPA's, HSE06's 0.36 over, DD-PBE0's 0.04 under and HISS's 0.06 over (19, 12, 1 and 2% of G₀W₀'s gap). The correction for images puts its whole charge at the H, which by a model of two point charges lowers its level by about 0.02 eV.", "lab_check": "Nothing that this method gives for defects in this film has been checked against measurements. Against six measured amorphous oxides with Sn or Mg, HSE06's gaps were on average 31% too narrow, and HISS's and DD-PBE0's 12 and 15% off (root mean squares). What follows is of the same method in oxides of In, Ga and Zn alone. We found no measured thermodynamic level or formation energy of this defect in an amorphous film, so those and their trends with composition are unchecked. r²SCAN and HSE06 make H a shallow donor in crystalline ZnO, In₂O₃ and β-Ga₂O₃, as H or muonium is observed to be, while DD-PBE0 and HISS put its (+1/−1) level 0.3 eV under β-Ga₂O₃'s conduction edge. In dense amorphous InGaZnO₄ each method makes the lowest H⁺ stabler than the lowest H⁻ up to the conduction edge, in all eight cells, and in HSE06 no neutral atom was stable at any of 58 sites, as measured carriers and muons imply. A hydroxyl beside two trapped electrons, which was searched after that check, is stabler than the cell's lowest H⁺ at the edge in one of them in DD-PBE0 and HISS, and in none in r²SCAN or HSE06. With no bar set, H⁻'s filled level there (at the 50 or so sites where it stood out from the valence band) was on average 27% shallower in HSE06 than a measured state that grows with H but may be OH's, and 3 to 6% deeper in HISS and DD-PBE0. Five of hydrogen's harmonic wavenumbers in crystalline ZnO and In₂O₃ were 5.3% from measured ones in r²SCAN (root mean square, with the stretches' anharmonicity taken out), which just misses our bar of 5%. HSE06's gap of amorphous InGaZnO₄ is 21% under measured ones, and DD-PBE0's and HISS's are 8 to 9% over.", "cell": {"name": "cell 5", "atoms": "In30 Sn10 Zn20 O85", "side_Å": 12.29, "film's_density_g/cm³": 6.55, "defects_per_cm³": "5e+20"}, "table_in_r²SCAN": {"columns": "the O and its metals; and at its lowest minimum, H's distances to that O and to the next in Å, the furthest move of an atom of the film in Å, and the energy. Energies are in eV, over the table's lowest.", "rows": ["60 In2Sn 0.974 2.38 0.3 0.83", "61 In4 1.004 1.65 0.7 1.14", "62 InSnZn 0.985 1.99 0.7 0.75", "63 In2Zn2 1.033 1.51 1.2 0.80", "64 In3Sn 0.997 1.70 0.9 1.35", "65 InSn2 0.987 1.93 0.3 1.13", "66 In3 0.971 2.43 1.1 0.54", "67 In2Sn2 0.975 2.17 0.7 0.96", "68 In2Sn 0.981 1.97 0.8 0.46", "69 In2Sn 0.973 2.51 0.6 0.82", "70 In2Sn2 0.985 1.84 1.2 1.97", "71 InSn2 0.975 2.19 0.5 0.81", "72 InSnZn2 0.986 1.92 0.4 1.47", "73 InZn3 0.974 2.10 0.6 0.76", "74 In4 0.997 1.69 0.7 0.77", "75 In2Zn 0.970 2.40 0.7 0.63", "76 In3Sn 0.985 1.80 0.7 1.07", "77 InSnZn2 1.010 1.58 1.1 1.26", "78 InZn3 1.026 1.53 0.8 0.52", "79 In2Sn 0.970 2.69 0.7 1.24", "80 SnZn2 1.005 1.64 0.8 0.43", "81 In2SnZn 1.005 1.61 0.5 1.20", "82 In2SnZn 1.001 1.71 1.4 1.10", "83 InSnZn2 0.982 1.94 0.8 1.17", "84 InSnZn 0.986 1.77 1.2 0.62", "85 In3Sn 1.006 1.59 0.7 1.40", "86 In2SnZn 1.008 1.70 0.8 1.37", "87 In2Zn2 0.970 2.04 1.0 0.85", "88 In3Zn 1.031 1.52 1.1 0.85", "90 InSnZn2 0.975 1.75 1.3 0.30", "91 InSnZn 0.995 1.66 1.4 0.46", "92 In3Zn 0.970 2.49 0.9 0.66", "93 In2Sn 0.977 1.98 0.8 0.25", "94 Sn2Zn 0.980 2.00 0.4 1.16", "95 In4 1.038 1.49 1.2 0.96", "96 InSnZn2 1.015 1.63 0.7 0.95", "97 In4 1.021 1.50 0.8 1.22", "98 InSnZn2 0.992 1.75 1.1 0.80", "99 In3Zn 1.008 1.71 0.7 1.25", "100 In2SnZn 0.968 2.48 1.0 0.85", "101 In3 0.999 1.61 0.4 0.26", "102 In2Zn2 1.033 1.52 0.9 1.25", "103 In2SnZn 0.989 1.83 0.5 1.20", "104 In3Zn 0.992 1.99 0.9 0.95", "105 In3Zn 0.984 1.83 0.5 1.09", "107 In3Sn 1.021 1.47 1.0 0.52", "108 In2Zn2 1.012 1.58 0.8 0.43", "109 In2SnZn 1.006 1.54 0.7 1.25", "110 In3Sn 0.989 1.77 0.6 1.17", "111 In2SnZn 1.044 1.46 0.8 0.49", "112 In2Sn 1.012 1.64 0.7 0.78", "113 In3 1.090 1.36 0.4 0.39", "114 In2SnZn 0.979 2.07 0.7 1.12", "115 In2Zn2 0.976 2.00 0.5 0.79", "116 In2SnZn 0.988 1.89 0.8 1.45", "117 InSnZn 0.968 2.22 1.3 0.01", "118 SnZn2 0.977 1.85 1.1 0.45", "119 In3Zn 1.075 1.41 1.6 0.66", "120 In3Zn 0.964 1.98 0.5 1.51", "121 In3Zn 0.972 2.04 0.5 1.38", "122 In2SnZn 0.994 1.64 0.6 0.93", "123 In2SnZn 1.024 1.54 0.5 0.87", "124 InSnZn2 1.041 1.49 0.8 0.55", "125 InZn3 0.992 1.70 2.0 0.53", "126 In3 1.039 1.54 0.3 0.18", "127 InSnZn2 1.010 1.66 1.0 0.55", "128 In3Zn 1.003 1.64 0.8 1.18", "129 In2Zn2 0.976 2.41 2.0 0.82", "130 In3Sn 1.005 1.58 0.3 1.49", "131 In2Zn2 0.987 1.80 1.5 1.01", "132 In2Zn 0.989 1.73 0.8 1.00", "133 In3Zn 0.969 2.13 1.2 1.00", "134 In2Zn 0.999 1.72 0.2 0.00", "135 In2Zn2 0.991 1.83 0.7 0.71", "136 In2Sn 0.975 2.00 1.2 1.01", "137 InSnZn 1.020 1.52 0.6 0.27", "138 InSn2Zn 0.987 1.75 0.9 1.01", "139 InSnZn2 1.002 1.62 1.5 0.35", "140 In2Sn 0.995 1.67 1.1 0.83", "141 In2SnZn 0.966 2.06 1.3 0.80", "142 In3Sn 1.058 1.40 1.1 0.96", "143 InSn2Zn 1.023 1.52 0.5 1.50", "144 InSnZn2 0.976 2.29 0.6 0.85"], "mean_eV": 0.88, "standard_deviation_eV": 0.38, "mean_by_metals_eV": {"In3": "0.34 at 4 sites", "InSnZn": "0.42 at 5 sites", "In2Zn": "0.54 at 3 sites", "InZn3": "0.60 at 3 sites", "In2Sn": "0.78 at 8 sites", "InSnZn2": "0.83 at 10 sites", "In2Zn2": "0.83 at 8 sites", "In4": "1.02 at 4 sites", "In2SnZn": "1.05 at 12 sites", "In3Zn": "1.06 at 10 sites", "In3Sn": "1.14 at 7 sites"}}, "O_on_which_no_minimum_was_kept": {"In2Zn": 1, "In2Sn": 1}, "cell's_gap_eV": {"r²SCAN": 1.1, "HSE06": 2.13, "DD-PBE0": 2.83, "HISS": 3.09, "HSE06, relaxed": 2.21}, "lowest_at_charge_+1": [{"site": "O 134 (In2Zn)", "its_metals_in_the_perfect_film_(and_how_many_O_each_has)": "Zn at 1.87 Å (4 O), In at 2.06 Å (6 O), In at 2.09 Å (6 O)", "hydrogen_is": "a hydroxyl", "hydrogen": [{"nearest_O_Å": 0.999, "next_O_Å": 1.72, "between_those_O_Å": 2.7, "nearest_O's_metals": "Zn at 1.99 Å (4 O), In at 2.23 Å (6 O), In at 2.26 Å (6 O)", "Bader_charge_e": 0.61}], "H's_wavenumbers_cm⁻¹": [3063, 1116, 1022], "film's_change": {"furthest_move": "Zn by 0.22 Å"}, "atoms_within_3.5_Å_xyz": "H 0.00 0.00 0.00; O 0.95 -0.29 -0.05; O -1.52 0.78 0.13; Zn 1.65 1.55 -0.35; In 1.19 -1.62 1.76; In -2.32 -0.55 -1.30; O -0.74 -1.88 -1.83; In 1.37 -1.92 -1.51; O 0.68 2.59 1.01; O -0.76 -1.25 2.54; O 0.56 -2.99 0.17; In -2.32 0.11 2.03; O 1.19 1.84 -2.22; O 2.15 0.18 2.62; O -1.39 0.50 -3.08; In -1.68 2.96 0.68", "formation_energy_eV": {"r²SCAN": -1.64, "HSE06": -1.51, "DD-PBE0": -1.21, "HISS": -1.18, "HSE06, relaxed": -1.47}}, {"site": "O 117 (InSnZn)", "its_metals_in_the_perfect_film_(and_how_many_O_each_has)": "Sn at 1.94 Å (5 O), Zn at 2.03 Å (4 O), In at 2.19 Å (6 O)", "hydrogen_is": "a hydroxyl", "hydrogen": [{"nearest_O_Å": 0.968, "next_O_Å": 2.21, "between_those_O_Å": 3.15, "nearest_O's_metals": "Zn at 2.07 Å (5 O), Sn at 2.08 Å (6 O)", "Bader_charge_e": 0.58}], "H's_wavenumbers_cm⁻¹": [3679, 955, 623], "film's_change": {"furthest_move": "O by 1.34 Å", "move_over_0.5_Å": "9 O, 4 Zn and 1 In", "bonds_broken": "5 In–O and 5 Zn–O", "bonds_made": "5 In–O, 1 Sn–O and 7 Zn–O"}, "atoms_within_3.5_Å_xyz": "H 0.00 0.00 0.00; O -0.57 0.22 0.75; O 0.86 -1.06 -1.74; O 0.86 2.11 -0.70; O 2.20 -0.27 1.14; Zn 1.66 -1.87 -0.09; Zn 0.03 2.12 1.33; Sn -1.70 -1.45 1.25; O 0.26 -2.38 1.37; O -2.05 -1.70 -0.70; In 1.24 0.83 -2.55; In -1.74 -0.60 -2.35; Zn 2.59 1.46 0.16; In 0.87 -0.75 2.79; O -1.92 2.56 1.30", "formation_energy_eV": {"r²SCAN": -1.63, "HSE06": -1.42, "DD-PBE0": -1.11, "HISS": -0.9, "HSE06, relaxed": -1.39}}], "lowest_H⁻_at_charge_−1,_from_144_starts": [{"hydrogen_is": "H on metal", "hydrogen": [{"nearest_O_Å": 2.461, "its_metals": "Sn at 1.80 Å (5 O), Zn at 2.00 Å (4 O)", "Bader_charge_e": -0.44}], "H's_wavenumbers_cm⁻¹": [1580, 785, 716], "film's_change": {"furthest_move": "O by 1.66 Å", "move_over_0.5_Å": "2 O and 1 Zn", "bonds_broken": "1 Zn–O", "bonds_made": "1 In–O and 1 Zn–O"}, "atoms_within_3.5_Å_xyz": "H 0.00 0.00 0.00; Sn -1.05 -1.40 0.41; Zn 0.72 1.81 0.45; O -1.22 2.08 0.48; O 0.71 -2.49 0.19; O 1.55 0.86 2.05; O -0.43 -1.22 2.44; O -1.74 -1.62 -1.46; O 1.50 1.82 -1.53; In 1.76 -1.36 1.82; O -2.79 -0.34 0.84; O 3.00 -0.76 0.10; Zn 2.06 -2.05 -1.15; O 1.38 -1.29 -2.77; Zn 0.07 0.69 3.31; In -1.78 2.57 -1.41; In -1.02 -0.90 -3.20; Zn 3.24 1.10 -0.71", "formation_energy_eV": {"r²SCAN": 1.26, "HSE06": 1.25, "DD-PBE0": 0.93, "HISS": 0.91, "HSE06, relaxed": 1.21}}, {"hydrogen_is": "H on metal", "hydrogen": [{"nearest_O_Å": 2.51, "its_metals": "Zn at 1.61 Å (3 O), In at 1.84 Å (5 O)", "Bader_charge_e": -0.44}], "H's_wavenumbers_cm⁻¹": [1928, 784, 554], "film's_change": {"furthest_move": "O by 1.11 Å", "move_over_0.5_Å": "2 O", "bonds_broken": "1 In–O and 1 Zn–O", "bonds_made": "2 In–O"}, "atoms_within_3.5_Å_xyz": "H 0.00 0.00 0.00; Zn 1.23 0.19 1.03; In -1.45 0.75 -0.84; O 0.60 -2.42 -0.28; O -0.06 0.95 -2.37; O -0.02 0.97 2.43; O -2.62 -0.34 0.60; O 2.68 0.09 -0.40; O -1.73 -1.34 -1.85; O -1.08 2.66 0.12; Zn 1.85 0.80 -2.14; O 1.79 -1.22 2.16; In -1.88 -0.29 2.53; Sn -0.07 -2.43 -2.19; In 2.73 -2.04 -0.72", "formation_energy_eV": {"r²SCAN": 1.26, "HSE06": 1.19, "DD-PBE0": 0.88, "HISS": 0.85, "HSE06, relaxed": 1.15}}], "level_(+1/−1)_with_H⁻_alone_at_−1,_from_the_conduction_edge_eV": {"r²SCAN": 1.45, "HSE06": 1.35, "DD-PBE0": 1.05, "HISS": 1.02, "HSE06, relaxed": 1.31}, "methods_agree_on_its_sign": true, "lowest_hydroxyls_beside_two_trapped_electrons_at_charge_−1,_from_379_starts": [{"hydrogen_is": "a hydroxyl", "hydrogen": [{"nearest_O_Å": 0.968, "next_O_Å": 2.19, "between_those_O_Å": 2.56, "nearest_O's_metals": "Zn at 1.97 Å (5 O), Zn at 2.11 Å (5 O), In at 2.28 Å (5 O)", "Bader_charge_e": 0.57}], "trapped_electrons": {"of_the_highest_filled_level": "In with 4 O has 22% (and gains 0.73 e), In with 5 O has 11% (and gains 0.29 e)", "closest_of_those_metals": "In–In at 2.89 Å, against 3.49 in the perfect film"}, "H's_wavenumbers_cm⁻¹": [3693, 796, 728], "film's_change": {"furthest_move": "O by 1.50 Å", "move_over_0.5_Å": "12 O, 3 Zn and 1 In", "bonds_broken": "6 In–O and 4 Zn–O", "bonds_made": "4 In–O, 1 Sn–O and 7 Zn–O"}, "atoms_within_3.5_Å_xyz": "H 0.00 0.00 0.00; O -0.48 -0.44 0.72; O 2.04 -0.70 0.37; O 0.29 2.15 -0.96; Zn -2.34 -0.73 0.11; Zn -1.32 1.11 1.88; Zn 1.75 0.75 -1.80; Zn 1.84 0.55 1.83; In 0.72 -2.33 1.13; O -2.49 1.26 0.25; O 0.97 -0.56 -2.89; O 0.32 1.09 3.03; Sn -1.97 2.41 -1.25; O -1.49 -2.89 0.84; O -2.53 -1.70 -1.52; O 0.76 -3.31 -0.70", "formation_energy_eV": {"r²SCAN": 0.34, "HSE06": 0.3, "DD-PBE0": 0.01, "HISS": 0.29, "HSE06, relaxed": 0.25}, "notes": ["Here, in r²SCAN, the highest filled level lies over the conduction edge or within 0.3 eV of it, so in a larger cell the band may take its electrons.", "The film doesn't go back once this form is undone, but in r²SCAN stays 0.06 eV over where it began, which could hide a gain of its own."]}, {"hydrogen_is": "a hydroxyl", "hydrogen": [{"nearest_O_Å": 0.965, "next_O_Å": 2.42, "between_those_O_Å": 3.33, "nearest_O's_metals": "Zn at 1.91 Å (5 O), In at 2.20 Å (5 O)", "Bader_charge_e": 0.56}], "trapped_electrons": {"of_the_highest_filled_level": "In with 4 O has 26% (and gains 0.74 e), In with 5 O has 11% (and gains 0.24 e)", "closest_of_those_metals": "In–In at 2.99 Å, against 3.43 in the perfect film"}, "H's_wavenumbers_cm⁻¹": [3741, 860, 578], "film's_change": {"furthest_move": "O by 1.67 Å", "move_over_0.5_Å": "1 O", "bonds_broken": "1 In–O", "bonds_made": "1 In–O"}, "atoms_within_3.5_Å_xyz": "H 0.00 0.00 0.00; O 0.61 -0.27 0.70; O -1.10 -0.11 -2.15; Zn 1.82 1.13 1.16; In 1.59 -2.11 0.02; O -0.49 -2.53 -0.60; In -2.36 -1.24 -0.94; O -2.42 1.54 -0.21; In 1.02 -0.80 -2.61; O -2.33 -1.33 1.14; O 0.39 2.55 1.64; O 0.14 2.65 -1.93; O 2.40 2.18 -0.64; Sn -1.73 1.84 -2.20; Zn -2.01 -0.39 2.79", "formation_energy_eV": {"r²SCAN": 0.66, "HSE06": 0.51, "DD-PBE0": 0.21, "HISS": 0.22, "HSE06, relaxed": 0.47}, "notes": ["Here, in r²SCAN, the highest filled level lies over the conduction edge or within 0.3 eV of it, so in a larger cell the band may take its electrons."]}, {"hydrogen_is": "a hydroxyl", "hydrogen": [{"nearest_O_Å": 1.006, "next_O_Å": 1.59, "between_those_O_Å": 2.6, "nearest_O's_metals": "Zn at 2.05 Å (5 O), In at 2.18 Å (6 O), In at 2.25 Å (5 O)", "Bader_charge_e": 0.62}], "trapped_electrons": {"of_the_highest_filled_level": "In with 4 O has 24% (and gains 0.74 e), In with 5 O has 8% (and gains 0.23 e)", "closest_of_those_metals": "In–In at 2.81 Å, against 3.21 in the perfect film"}, "H's_wavenumbers_cm⁻¹": [2902, 1140, 1103], "film's_change": {"furthest_move": "O by 3.50 Å", "move_over_0.5_Å": "4 O, 2 Zn and 1 In", "bonds_broken": "5 In–O and 2 Zn–O", "bonds_made": "3 In–O and 2 Zn–O"}, "atoms_within_3.5_Å_xyz": "H 0.00 0.00 0.00; O -0.28 0.91 0.33; O 0.55 -1.34 -0.67; Zn 1.58 1.54 0.90; Zn -0.21 -2.52 0.65; O 1.77 -0.11 1.95; In -1.48 1.77 -1.28; In -1.88 0.68 1.89; O -1.35 -1.32 2.08; O -1.73 -0.35 -2.23; O -2.88 0.70 0.03; O 2.68 1.11 -0.75; Sn -0.08 -1.43 -2.63; In 2.72 -1.05 -1.12; O 0.03 1.77 -2.71; In -2.96 -1.30 -0.63", "formation_energy_eV": {"r²SCAN": 0.76, "HSE06": 0.57, "DD-PBE0": 0.29, "HISS": 0.46, "HSE06, relaxed": 0.5}, "notes": ["Here, in r²SCAN and HSE06, the highest filled level lies over the conduction edge or within 0.3 eV of it, so in a larger cell the band may take its electrons.", "The film doesn't go back once this form is undone, but in r²SCAN stays 1.44 eV over where it began, which could hide a gain of its own."]}], "that_level_with_the_lower_of_H⁻_and_a_hydroxyl_beside_two_trapped_electrons_eV": {"r²SCAN": 0.99, "HSE06": 0.91, "DD-PBE0": 0.61, "HISS": 0.7, "HSE06, relaxed": 0.86}, "methods_agree_on_that_one's_sign": true, "note_on_it": "In r²SCAN it rests on a shallow trap, whose electrons the band may take in a larger cell.", "notes": ["The defect was undone at 64 minima of charge +1, and the film gained under 0.05 eV at each.", "At 540 eV, 1 of the search's low minima became the same structure as another, which is counted once."], "run_times": ["rough r²SCAN relaxations of a search, in our DFT code, 169 runs (145 to 146 atoms): 67 to 2,043 s each on 4 vCPUs (AMD EPYC, Intel Xeon).", "r²SCAN single points at the search's sites, with the search for lower states, in our DFT code, 4 runs (146 atoms): 40 to 134 s each on one H100.", "r²SCAN relaxation and single point, in our DFT code, 17 runs (145 to 146 atoms): 140 to 748 s each on 8 vCPUs (AMD EPYC, Intel Xeon).", "single points in HSE06, DD-PBE0, HISS, with the search for lower states, in our DFT code, 26 runs (145 to 146 atoms): 36 to 73 s each on one H100.", "HSE06 relaxation and single point, in our DFT code, 14 runs (145 to 146 atoms): 19 to 44 s each on one H100.", "single points in r²SCAN, HSE06, DD-PBE0, HISS, with the search for lower states, in our DFT code (145 atoms): 110 s on one H100.", "single points in HSE06, with the search for lower states, in our DFT code (145 atoms): 33 s on one H100.", "the whole cell's rough r²SCAN force constants, by finite differences, in our DFT code, 20 runs (146 atoms): 105 to 190 s each on one H100.", "r²SCAN saddle search and single point, in our DFT code, 12 runs (146 atoms): 171 to 723 s each on 8 vCPUs (AMD EPYC, Intel Xeon).", "HSE06 saddle search and single point, in our DFT code, 12 runs (146 atoms): 26 to 34 s each on one H100.", "the molecule H₂ in each method, in our DFT code (2 atoms): 128 s on 8 vCPUs (AMD EPYC).", "r²SCAN force constants by finite differences, in our DFT code, 13 runs (146 atoms): 144 to 828 s each on 8 vCPUs (AMD EPYC, Intel Xeon)."]}